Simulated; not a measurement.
{"formula": "Ca2In8Bi", "space_group": "P4/mmm", "property": "optical response and colour of a metal", "method": {"name": "r²SCAN", "program": "dft", "known_error": "In our tests on 21 metals, its reflectance near 633 nm missed the measured one by 4 percentage points in the median, but by 19 to 28 in copper, TiN and AuAl₂, and in an earlier test by 38 in VN."}, "notes": ["The spectrum is that of independent particles, without local fields or spin–orbit coupling. The free electrons' damping isn't calculated, but taken as 0.1 eV. The transitions between bands are smeared by 0.1 eV, and their lifetimes, which would smooth peaks and dips, are left out.", "A reflectance is a flat surface's at normal incidence, and the colour is that of its mirror reflection in daylight. They and ε are means over polarisations. The film is free-standing and has that mean ε, and the sunlight is AM1.5G. The sphere is far smaller than the wavelength, and a value for a range is a mean over photon energy.", "The lowest plasmon is taken as the first energy at which ε₁ rises through zero with an ε₂ under 2, or under 5 if that zero is sharp. The strongest peak of energy loss can lie far higher. Over 8 eV ε₁ often grazes zero, so the plasmon can be many eV wide, and another zero could have counted. Its energy hasn't been tested against measurement."], "structure": {"cell": {"a": 4.664, "c": 13.99}, "sites": [["Ca", "2g", 0, 0, 0.3324], ["In", "2e", 0, 0.5, 0.5], ["In", "2h", 0.5, 0.5, 0.3304], ["In", "4i", 0, 0.5, 0.1631], ["Bi", "1a", 0, 0, 0]], "relaxed_in": "r²SCAN", "starting_structure": "a calculated one from the Alexandria database"}, "values": {"unscreened_plasma_energy_of_free_electrons_eV": 5.3, "least_unscreened_plasma_energy_over_polarisations_eV": 5.15, "polarisation_of_plasmon_and_onset": "none, as they are those of the mean ε", "lowest_plasmon_eV": 11.4, "interband_onset_eV": null, "reflectance_percent": {"450 nm": 73, "550 nm": 75, "633 nm": 77, "650 nm": 77}, "permittivity_at_633_nm": {"ε1": -21, "ε2": 19}, "interband_ε2": {"0.5 eV": 128, "0.75 eV": 91, "1 eV": 65, "1.25 eV": 45, "1.5 eV": 31, "2 eV": 18, "3 eV": 9.1, "5 eV": 3.1}, "plasmonic_quality_−ε1/ε2_at_633_nm": 1.1, "colour_CIELAB": {"L*": 90, "a*": -1, "b*": 1, "C*": 1}, "sunlight_absorbed_by_an_opaque_piece_percent": 22, "daylight_through_a_10_nm_film_percent": 20, "width_of_hyperbolic_range_eV": 0.0, "absorption_of_a_small_sphere_in_water_um2_per_um3": {"400 to 700 nm": 11, "700 to 1350 nm": 2.4}, "mean_interband_ε2_from_800_to_2500_nm": 68}, "ground_state": {"method": "r²SCAN", "program": "dft", "energy_above_hull_meV_per_atom": 91, "magnetic_order": "none"}, "notes_on_the_results": {"notes": ["The free electrons' plasma energy is 5.30 eV (5.1 across c and 5.6 along c). With the transitions between bands, the lowest plasmon lies at 11.40 eV, where the mean ε₁ rises through zero and ε₂, with the free electrons' part, is 0.21.", "The mean ε₂ of the transitions between bands is already over 1 at 0.3 eV, the lowest energy that is looked at, so no onset is given. A clear window, in which it stays under 1 just above the plasmon, is looked for only where the plasmon lies under 5 eV.", "At 633 nm, by axis, ε is −17 + 21i across c and −29 + 15i along c. Depending on the polarisation, it reflects 72% across c and 85% along c, a contrast of 13 points.", "The absorption of a small sphere of it in water has no strong, clear peak between 0.5 and 5 eV, but rises to 159 μm² per μm³ by 5 eV. The sphere's plasmon needs ε₁ near −3.5 and a small ε₂."]}, "run_times": {"this_property": ["r²SCAN single point with independent-particle optics (11 atoms, 196 k-points, 98-point k-mesh for the optics, 165 bands, k·p interpolation between the k-points): 2.9 min on 4 vCPUs (Intel Xeon)."]}}